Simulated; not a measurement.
{"formula": "Tl2S", "space_group": "R3", "property": "relaxed structure and ground state", "method": {"name": "MS2", "program": "VASP 6.6.1", "in_general": "The crystal is relaxed with density functional theory in VASP, a plane-wave PAW code, using MS2, a meta-GGA functional, with spin. DFT starts from a learned potential's guess (PET-MAD or PET-OMat) where that lies near the starting structure, and from the starting structure too where the guess goes far. A few collinear magnetic orders are tried wherever a moment survives, and the relaxation keeps the starting symmetry unless such an order lowers it. All this is at 0 K, for perfectly ordered crystals, without zero-point energy, spin–orbit coupling, a Hubbard U or long-range dispersion forces. VASP gives the energies, forces and stresses, and our own optimiser moves the atoms and the cell, with the stress corrected for the finite cutoff. In our tests, runs on one structure settled in states up to 0.17 eV per atom apart, and volumes were up to 8% too small.", "caveats": ["Spin–orbit coupling, which is left out, may narrow or close this gap. In our tests on 202 insulators with thallium, pooled over methods from PBE and r²SCAN to hybrids and G₀W₀, it took 0.15 eV off the gap in the median, and up to 1.0."]}, "values": {"volume_Å3_per_atom": 28.76, "density_g_per_cm3": 8.49, "formation_energy_eV_per_atom": -0.297, "band_gap_eV": 0.99, "least_direct_gap_eV": 1.12, "magnetic_order": "none"}, "structure": {"cell": {"a": 12.22, "c": 18.012}, "sites": [["Tl", "9b", 0.0742, 0.8742, 0], ["Tl", "9b", 0.0904, 0.5591, 0.9783], ["Tl", "9b", 0.092, 0.5677, 0.3089], ["Tl", "9b", 0.1978, 0.4224, 0.8498], ["Tl", "9b", 0.201, 0.0755, 0.8279], ["Tl", "9b", 0.203, 0.0804, 0.4937], ["S", "3a", 0, 0, 0.1152], ["S", "3a", 0, 0, 0.3811], ["S", "3a", 0, 0, 0.7143], ["S", "9b", 0.0018, 0.6582, 0.1022], ["S", "9b", 0.0093, 0.3426, 0.7247]], "relaxed_in": "MS2", "starting_structure": "a measured one from the Crystallography Open Database", "before_relaxation": {"space_group": "R3", "cell": {"a": 12.15, "c": 18.19}, "sites": [["Tl", "9b", 0.0773, 0.8743, 0], ["Tl", "9b", 0.0935, 0.562, 0.9812], ["Tl", "9b", 0.0948, 0.5679, 0.3122], ["Tl", "9b", 0.1986, 0.426, 0.8494], ["Tl", "9b", 0.2045, 0.0791, 0.8298], ["Tl", "9b", 0.2066, 0.0821, 0.496], ["S", "3a", 0, 0, 0.1146], ["S", "3a", 0, 0, 0.3859], ["S", "3a", 0, 0, 0.7187], ["S", "9b", 0.0025, 0.663, 0.105], ["S", "9b", 0.0099, 0.3425, 0.7248]]}}, "measured": ["Measured at an unlisted temperature: a = 12.150 Å and c = 18.190 Å (Giester et al., Journal of Solid State Chemistry, 2002; COD 9012277). The relaxed volume is 0.2% larger. In the measured cell, the relaxed fractional coordinates put every atom within 0.06 Å of its measured place."], "notes_on_the_results": {"notes": ["Relaxed Tl₂S: space group R3, 27 atoms in the primitive cell, 28.76 Å³ per atom, 8.49 g/cm³", "Neighbours: Tl1 has 3 S (1 at 2.84, 1 at 2.97 and 1 at 2.98 Å) and 6 Tl at 3.50 to 3.78 Å. Tl2 and Tl4 have 3 S at 2.86 to 3.01 Å and 4 Tl at 3.47 to 3.62 Å. Tl3 has 3 S (1 at 2.88, 1 at 2.90 and 1 at 3.06 Å) and 5 Tl at 3.50 to 3.61 Å. Tl5 has 3 S (1 at 2.85 and 2 at 2.97 Å) and 2 Tl at 3.51 and 3.61 Å [TlS₃, with angles of 88 and 91°]. Tl6 has 3 S (1 at 2.86, 1 at 2.92 and 1 at 2.97 Å) and 3 Tl (1 at 3.57 and 2 at 3.61 Å). S1, S2, S3, S4 and S5 have 6 Tl at 2.84 to 3.06 Å [STl₆ octahedron, angles 71 to 110°].", "The strongest bonds, judged by their lengths, form layers, and the shortest contact between those is Tl–Tl at 3.47 Å.", "DFT ends in this structure both from the starting structure and from a learned potential's guess.", "Formation energy: −0.297 eV per atom, from hcp Tl (space group P6_3/mmc) and orthorhombic S₈ (space group Fddd).", "Magnetism: no moments survive from a start with parallel spins.", "Band gap (MS2): 0.99 eV, indirect, from Γ to a point near k = (0.32, 0.15, 0.55). The least direct gap is 1.12 eV, at a point near k = (0.14, 0.15, 0.36). Spin–orbit coupling, which is left out, may narrow or close this gap. In our tests on 202 insulators with thallium, pooled over methods from PBE and r²SCAN to hybrids and G₀W₀, it took 0.15 eV off the gap in the median, and up to 1.0. Here k is in the reciprocal axes of the conventional cell."]}, "run_times": {"this_calculation": ["The learned potential PET-MAD, first guess at the structure, which DFT may not use (27 atoms): 13 s on 4 vCPUs (AMD EPYC).", "VASP, MS2 single point, 2 runs (27 atoms, 9 k-points, spin-polarised, light settings): 3.7 to 4.0 min each on 16 vCPUs (Intel Xeon).", "The learned potential PET-OMat, finite-difference Hessian to precondition DFT's relaxation, 4 runs (27 atoms): 12 to 19 s each on 4 vCPUs (AMD EPYC), summing to 63 s.", "VASP, MS2 relaxation, 4 runs (27 atoms): from 9.3 min (4 k-points, 7 steps) to 19 min (9 k-points, 10 steps) on 16 vCPUs, summing to 51 min.", "VASP, MS2 single point with band energies (27 atoms, 3×3×3 k-mesh, bands at 194 k-points): 76 min on 16 vCPUs (Intel Xeon).", "Together these used 36 vCPU-hours."]}}